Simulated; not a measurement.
{"formula": "Mo2N", "space_group": "R-3m", "property": "Bader charges", "method": {"name": "r²SCAN, with Bader's analysis of the density", "program": "our DFT code", "known_error": "In our tests on over 100 crystals, our DFT code's and VASP's mean charges of an element differed by 0.01 e in the median, and by about 0.3 e at most, in perchlorates, where our DFT code's match a calculation with all the electrons."}, "notes": ["A Bader charge is not an oxidation state: in a salt it's usually smaller, and in an alloy it also counts how the atoms share the space.", "Our own script averages the atoms' charges, and gives any maximum of the density on a bond between two like atoms of a non-metal or metalloid to those atoms.", "Electrons between the atoms, as in an electride, count as an atom's unless the density has a maximum there."], "caution": "The crystal's structure or ground state is in some doubt; see the notes after the results.", "values": {"mean_charges_e": {"Mo": 0.73, "N": -1.45}, "mean_basin_volumes_Å3": {"Mo": 13.5, "N": 8.8}}, "structure": {"cell": {"a": 2.88, "c": 14.975}, "sites": [["Mo", "6c", 0, 0, 0.2428], ["N", "3a", 0, 0, 0]], "relaxed_in": "r²SCAN", "starting_structure": "a calculated one from the Materials Project"}, "ground_state": {"method": "r²SCAN", "program": "our DFT code", "energy_above_hull_meV_per_atom": 60, "magnetic_order": "none"}, "notes_on_the_results": {"notes": ["The remaining notes are on the crystal's structure and ground state.", "Another structure of this formula, one built by analogy with a form of Tc₂N, in space group P6_3/mmc, lies 41 meV per atom below the crystal.", "Another structure of this formula, a measured one (COD 1541975) in space group I4_1/amd, lies 15 meV per atom below the crystal."]}, "run_times": {"this_property": ["Our DFT code, r²SCAN single point with Bader charges (3 atoms, 6,250 k-points): 10 s on 4 vCPUs (AMD EPYC)."]}}